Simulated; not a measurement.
{"formula": "Sr2Bi2O5", "space_group": "Pnma", "property": "dielectric response", "method": {"name": "r²SCAN perturbation theory, at 0 K", "program": "dft", "known_error": "In our tests of r²SCAN on salts of Pb or Bi, without spin–orbit coupling, the static permittivity was typically 17% from the measured one and up to 68% (12 crystals), and no electronic permittivity under 10 was compared with a measurement."}, "notes": ["The indices and the reflectance, at normal incidence, hold well below the gap and above the vibrations, and the polarisability is by Clausius and Mossotti's relation. A single permittivity is a mean over directions, and the single index and the reflectance follow from the mean electronic permittivity. The principal indices are listed lowest first, and the birefringence is their spread.", "Tensors have x along a and y in the plane of a and b, and a Born tensor is that of the atom at its site's listed position, with a row for each direction of the field. An element's sites are numbered in the structure's order.", "The listed frequencies are harmonic, at Γ and transverse, with each degenerate set given once. Stability away from Γ wasn't calculated."], "caution": "The crystal's structure or ground state is in some doubt; see the notes after the results.", "values": {"static_permittivity": 9.39, "electronic_permittivity": 4.13, "ionic_permittivity": 5.26, "refractive_index": 2.03, "principal_refractive_indices": [1.95, 2.027, 2.116], "birefringence": 0.166, "reflectance_below_the_gap": 0.116, "electronic_polarisability_Å3_per_formula_unit": 20.8, "static_permittivity_tensor": [[9.05, 0, 0], [0, 10.5, 0], [0, 0, 8.63]], "electronic_permittivity_tensor": [[3.8, 0, 0], [0, 4.11, 0], [0, 0, 4.48]], "born_charges_e": [{"site": "Sr1", "mean": 2.57, "tensor": [[2.62, 0, 0.05], [0, 2.75, 0], [0.06, 0, 2.34]]}, {"site": "Sr2", "mean": 2.59, "tensor": [[2.75, 0, -0.03], [0, 2.57, 0], [-0.05, 0, 2.46]]}, {"site": "Bi1", "mean": 2.7, "tensor": [[2.45, 0, -0.34], [0, 3.04, 0], [-0.75, 0, 2.6]]}, {"site": "Bi2", "mean": 2.66, "tensor": [[2.46, 0, 0.36], [0, 3.05, 0], [0.78, 0, 2.48]]}, {"site": "O1", "mean": -2.39, "tensor": [[-1.46, 0, -0.03], [0, -1.21, 0], [-0.1, 0, -4.48]]}, {"site": "O2", "mean": -2.03, "tensor": [[-2.18, -0.39, -0.11], [-0.88, -2.55, -0.16], [0.08, 0.19, -1.36]]}, {"site": "O3", "mean": -2.04, "tensor": [[-2.22, -0.37, 0.09], [-0.88, -2.55, 0.14], [-0.11, -0.21, -1.34]]}], "infrared_active_frequencies_cm-1": [31, 50, 56, 66, 82, 87, 89, 104, 123, 124, 128, 133, 146, 150, 159, 170, 179, 181, 184, 205, 224, 251, 253, 270, 277, 290, 311, 323, 346, 362, 372, 393, 522, 525, 535, 550, 616, 623, 634, 654], "permittivity_that_each_adds": [0.0, 0.0, 0.01, 0.0, 0.0, 0.04, 0.13, 0.28, 0.0, 0.04, 0.0, 0.0, 0.22, 0.07, 0.53, 0.0, 0.6, 0.01, 0.01, 0.53, 0.0, 0.0, 0.75, 0.01, 0.01, 0.36, 0.02, 0.31, 0.12, 0.0, 0.0, 0.0, 0.59, 0.39, 0.0, 0.0, 0.07, 0.15, 0.0, 0.0], "other_optical_frequencies_cm-1": [41, 41, 48, 50, 64, 68, 69, 69, 71, 81, 88, 90, 91, 112, 112, 116, 124, 125, 126, 127, 131, 132, 139, 141, 146, 148, 166, 168, 175, 179, 179, 183, 190, 195, 205, 220, 221, 225, 251, 251, 256, 256, 269, 273, 275, 279, 301, 315, 329, 330, 352, 368, 379, 525, 528, 534, 544, 545, 549, 551, 557, 616, 633, 652, 665], "highest_polar_longitudinal_frequency_cm-1": 668}, "structure": {"cell": {"a": 14.385, "b": 6.185, "c": 7.671}, "sites": [["Sr", "4c", 0.0533, 0.25, 0.1233], ["Sr", "4c", 0.0661, 0.25, 0.6267], ["Bi", "4c", 0.3089, 0.25, 0.369], ["Bi", "4c", 0.3161, 0.25, 0.8836], ["O", "4c", 0.258, 0.25, 0.6282], ["O", "8d", 0.0864, 0.5102, 0.3674], ["O", "8d", 0.0929, 0.511, 0.882]], "relaxed_in": "r²SCAN", "starting_structure": "a calculated one from the Materials Project"}, "ground_state": {"method": "r²SCAN", "program": "dft", "energy_above_hull_meV_per_atom": 0, "magnetic_order": "none"}, "notes_on_the_results": {"notes": ["Of the 5.26 that the ions add to the mean permittivity, 0.75 comes from the vibration at 253 cm⁻¹ (kinetic energy 83% O and 15% Sr), 0.60 from that at 179 cm⁻¹ (86% O and 14% Sr) and 0.59 from that at 522 cm⁻¹ (93% O). The lowest vibration that adds 0.1 or more is at 89 cm⁻¹ (57% Sr and 34% Bi), and adds 0.13. The polar vibrations' mean frequency, weighted by what each adds and taken over inverse squares, is 195 cm⁻¹. That leaves out those under 89 cm⁻¹, which together add only 0.04.", "The lowest optical vibration's kinetic energy is 72% Bi and 19% Sr, and the highest one's 95% O.", "The structure's symmetry forbids piezoelectricity.", "The remaining notes are on the crystal's structure and ground state.", "Learned potentials relaxed some other structures of this formula and put them higher, and DFT didn't calculate them, so one may still be lower.", "Without spin–orbit coupling, a wide gap in r²SCAN of an oxide of Bi is typically within about 10% of the measured edge of absorption."]}, "run_times": {"this_property": ["r²SCAN DFPT Γ-point phonons, permittivity and Born charges with their ground state (36 atoms, 24 k-points, 192-point k-mesh for the field's response in a reduced basis): 44 min on 16 vCPUs (Intel Xeon)."]}}